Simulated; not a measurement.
{"formula": "Li2Cu2ZrS4", "space_group": "C2/m", "property": "band gap", "method": {"name": "HSE06, without phonons or spin–orbit coupling, but for the values that name the coupling", "program": "dft", "known_error": "In our tests on nine compounds of Cu with an early transition metal, HSE06 was usually too wide, by 0.3 eV on average, and in two such oxides of Ag it was within 0.25."}, "structure": {"cell": {"a": 13.729, "b": 3.664, "c": 7.046, "beta": 119.86}, "sites": [["Li", "4i", 0.1546, 0, 0.5324], ["Cu", "4i", 0.3231, 0, 0.0232], ["Zr", "2a", 0, 0, 0], ["S", "4i", 0.22, 0, 0.2171], ["S", "4i", 0.4907, 0, 0.7345]], "relaxed_in": "r²SCAN", "starting_structure": "a calculated one, made by putting other elements into a structure from the Materials Project or the Crystallography Open Database and relaxing it with the learned potential PET-OMat"}, "values": {"band_gap_eV": 0.96, "gap_type": "direct", "valence_top_at": "Γ", "conduction_bottom_at": "Γ", "least_direct_gap_eV": 0.96, "band_gap_with_spin_orbit_eV": 0.96}, "ground_state": {"method": "r²SCAN", "program": "dft", "energy_above_hull_meV_per_atom": 21, "band_gap_eV": 0.32, "magnetic_order": "none"}, "notes_on_the_results": {"notes": ["Spin–orbit coupling doesn't change the gap in r²SCAN on this structure, and so is taken not to change HSE06's."]}, "run_times": {"this_property": ["HSE06 single point with band energies (9 atoms, 108 k-points, bands at 3 k-points): 34 s on 16 vCPUs (Intel Xeon).", "HSE06 single point (9 atoms, 108 k-points): 21 s on 16 vCPUs (Intel Xeon).", "r²SCAN+SOC single point with band energies (9 atoms, 96 k-points, with a search for the band edges over many further k-points): 12 s on 16 vCPUs (Intel Xeon).", "Together these used 18 vCPU-minutes.", "Of these, the runs added for a study of the band edges with spin–orbit coupling (methods run: r²SCAN+SOC) used 3.2 vCPU-minutes.", "A calculation may also rest on runs that weren't added for it."]}}